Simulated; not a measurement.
{"formula": "CaGaO(BO3)", "space_group": "Ccc2", "property": "piezoelectric response", "method": {"name": "r²SCAN, from the Berry phases and stresses of strained cells, the Born charges and the vibrations at Γ, at 0 K", "program": "dft", "known_error": "In our tests of r²SCAN on three crystals like wurtzite, d₃₃ was 2 to 20% from the measured one, and a soft crystal's coefficients, or those whose electrons' and atoms' parts largely cancel, can be much further off."}, "notes": ["The coefficients are the independent ones of one domain, in Voigt's notation, with x along a and y in the plane of a and b. e is for a held strain, and d for a free crystal.", "The remaining notes are on the crystal's structure and ground state.", "The gap in r²SCAN is typically 20 to 30% too narrow, by our tests."], "values": {"largest_longitudinal_e_C_per_m2": 0.27, "largest_longitudinal_d_pC_per_N": 4.4, "largest_shear_d_pC_per_N": 7.9, "size_of_hydrostatic_d_pC_per_N": 3.2, "largest_longitudinal_g_mV_m_per_N": 75.8, "largest_thickness_coupling_k2_percent": 1.1, "largest_shear_thickness_coupling_k2_percent": 2.4, "largest_clamped_film_e31f_C_per_m2": 0.47, "largest_harvesting_figure_GPa": 3.1, "e_C_per_m2": {"e15": 0.07, "e24": 0.11, "e31": 0.3, "e32": 0.47, "e33": 0.01}, "d_pC_per_N": {"d15": 1.9, "d24": 7.9, "d31": 0.5, "d32": 4.1, "d33": -1.4}, "elastic_constants_GPa": {"C11": 107, "C12": 80.7, "C13": 60.1, "C22": 125, "C23": 56.5, "C33": 178, "C44": 14.4, "C55": 35.6, "C66": 29.0}}, "structure": {"cell": {"a": 8.302, "b": 15.485, "c": 5.846}, "sites": [["Ca", "8d", 0.1421, 0.0909, 0], ["Ga", "8d", 0.0178, 0.2941, 0.2731], ["B", "8d", 0.24, 0.3917, 0.5401], ["O", "8d", 0.0368, 0.2288, 0.0182], ["O", "8d", 0.129, 0.0569, 0.5735], ["O", "8d", 0.1528, 0.3701, 0.7333], ["O", "8d", 0.1971, 0.3641, 0.3229]], "relaxed_in": "r²SCAN", "starting_structure": "a measured one from the Crystallography Open Database"}, "ground_state": {"method": "r²SCAN", "program": "dft", "energy_above_hull_meV_per_atom": 10, "magnetic_order": "none"}, "notes_on_the_results": {"notes": ["The longitudinal e is largest in size along (x, y, z) = (0.00, 0.81, 0.58), at +0.27 C/m². Of that, −0.03 comes from the electrons with the atoms held, and +0.30 from the atoms' shifts.", "A plate's most nearly longitudinal thickness vibration has a coupling k² of up to 1.1%, with the plate's normal along (x, y, z) = (0.00, 0.84, 0.54). Along it, the static permittivity with the cell held is 6.4, and the stiffness against stretching is 113 GPa. A shear thickness vibration's k² is up to 2.4%, with the normal along (x, y, z) = (0.00, 0.50, 0.87). Its motion is along (x, y, z) = (0.00, 0.96, −0.28), with an e of 0.23 C/m² in size and a stiffness at zero field of 32.7 GPa. The static permittivity along that normal is 7.5.", "In a film that its substrate holds in the plane, the transverse coefficient e₃₁,f, which is the charge on its faces for a stretch in the plane, is up to 0.47 C/m² in size, with the film's normal along c. With that normal, e₃₁,f is +0.47 C/m² for a stretch along (x, y, z) = (0.00, 1.00, 0.00), against +0.30 for one across that. Of the +0.47, −0.07 comes from the electrons with the atoms held, and +0.54 from the atoms' shifts, to which the vibration at 95 cm⁻¹ (52% O and 42% Ga, by kinetic energy) gives +0.31. The harvesting figure e₃₁,f²/ε is up to 3.1 GPa, with the normal along c, where the film's relative permittivity is 8.0.", "In size, the largest longitudinal d is 4.4 pC/N, along (x, y, z) = (0.00, 0.84, 0.54). The largest voltage coefficient g of a plate with electrodes on its faces, which is d over the free crystal's permittivity, both along its normal, is 75.8 mV m/N, along (x, y, z) = (0.00, 0.86, 0.51). The largest shear coefficient of any cut is 7.9 pC/N in size, with the field along b, and the shear in a plane that contains the field. The hydrostatic coefficient, which is the polarisation that an equal pressure on all sides gives, is 3.2 pC/N in size. For a field along the polar axis, in whichever sense gives the larger result, the least of the three principal strain coefficients is −1.4 pC/N."]}, "run_times": {"this_property": ["r²SCAN DFPT Γ-point phonons, permittivity and Born charges with their ground state (28 atoms, 24 k-points, further k-points of its own for the field's response): 82 s on 16 vCPUs (AMD EPYC).", "r²SCAN single point with Berry-phase polarisation, 7 runs (28 atoms, 45 k-points): 93 s to 2.3 min each on 4 vCPUs (AMD EPYC), summing to 14 min.", "Together these used 77 vCPU-minutes."]}}